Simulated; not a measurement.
{"property": "capture of carriers at a defect's level", "host": "α-quartz SiO₂", "formula": "SiO2", "space_group": "P3_221", "defect": "an interstitial Li", "symbol": "Li_i", "level": "(+1/0)", "series": ["Capture at the levels of Li_i in α-quartz SiO₂", "Capture at the (+1/0) level of Li_i in α-quartz SiO₂, alone and with a neighbouring defect", "Capture at the (+1/0) level of interstitials in α-quartz SiO₂", "Capture at the (+1/0) level of interstitial Li, in several hosts"], "method": "Every value is calculated by DFT, and not measured, in our plane-wave PAW DFT code. Each is under its method's name: the screened hybrid HSE06; DD-r²SCAN, which is r²SCAN with a share of 1/ε∞ = 0.417 of unscreened exact exchange; the middle-range hybrid HISS; or plain r²SCAN, whose gap is too narrow. The cell has 144 sites, on r²SCAN's lattice, with one mean-value k-point and smooth cutoffs centred on 510 eV (HSE06 and HISS) and 540 eV (DD-r²SCAN and r²SCAN). Each charge's start came from a search of many sites, shapes and spins in r²SCAN and HSE06, on an earlier build. HSE06 relaxed those starts. To find two states that a downhill path joins, one charge's structure is then given the other charge and relaxed. Each method relaxed both states at those spins, and followed each along the line through the minima, with closed shells kept unpolarised. Lower electronic states were searched for at both minima's structures, and not at the other points. The points take a looser SCF tolerance than the default, which moved a test's energy by under 0.2 meV. Where the carrier leaves its orbital on the defect, the difference of the two curves is extended as a straight line. Levels have Kumagai and Oba's correction (Phys. Rev. B 89, 195205), and count from that method's own band edges. The ions beyond the cell are added, as a second vibration that a point charge displaces, to the relaxation energies, Huang–Rhys factors, light, barriers and cross-sections. Cross-sections follow Alkauskas, Yan and Van de Walle (Phys. Rev. B 90, 075202), on each method's anharmonic curves. All take HSE06's electron–phonon coupling with the bands within 26 meV of the edge, uncorrected for the cell's charge, and a point charge's Sommerfeld factor at HSE06's harmonic mean mass. That analysis is by our own code. There is no spin–orbit coupling, dispersion term, vibrational entropy or narrowing of the gap by vibrations.", "lab_check": {"result": "This kind missed most of the marks that were set before it was compared with measurements. Only its levels passed. The figures are HSE06's, mostly for Si, Ge and GaN, and no gate oxide or silicon nitride was checked.", "levels": "Passed in HSE06 and DD-r²SCAN, and missed in the other two. 55 of 57 were found, and missed by 0.13 eV on average (10% of the gap), and by up to 0.67. DD-r²SCAN's missed by 0.13, HISS's by 0.18 and r²SCAN's by 0.28. Differences within a host missed by 0.14 eV, which is 90% of their mean size, though those over 0.2 eV had the right sign in 93% of pairs. The only three in oxides (Ga₂O₃ and ZnO) were all about 0.4 eV too shallow (34 to 71% of their depth). HSE06's gaps of GaN and AlN are 8% too narrow, and the other hybrids' 5 to 16% too wide. Oxides' gaps may be further off.", "relaxation_energies": "Missed. 20 were too large by 0.17 eV on average (53% of the measured mean), as an offset and not a factor, and the other hybrids' were larger still. In GaN about 0.07 eV of that comes from how the measured ones are defined. Changes within a host were good to 28%, and those over 0.1 eV had the right sign in 96% of pairs. Ten phonon energies were 37% too low, largely as they leave out the ions beyond the cell.", "light": "Missed. All 16 energies were too low, by 0.45 eV on average (17%; DD-r²SCAN's missed by 12% and HISS's by 11%) and by up to 1.3 in ZnO, though changes over 0.2 eV within a host all had the right sign. Ten widths in GaN were within 11% on average, but their order was unreliable.", "cross_sections": "Missed badly. 30 of 44 got a value. The 16 that release under three times their relaxation energy were off by a median factor of 10, and by up to 10⁵. The other 14 were off by a median factor of about 6,000, and by up to 10¹⁰ or more, nearly all too low, as were all 7 at attractive centres.", "barriers": "Missed. The cross-sections' own had a value for only 11, which missed by 0.02 eV on average, or as much as their size. Of the 16 classical barriers on the curves, 8 were under 0.1 eV, and the rest were 0.12 to 2.3 eV. So a high barrier or a small cross-section here doesn't show that the real capture is slow."}, "known_error": "A random sample, of 69 levels of 25 defects, was repeated in HSE06 in a cell about twice as large, at one k-point. In gaps over 2 eV the levels moved by 0.3% of the gap on average, the relaxation energies by 1.5% of their mean and the barriers by 5% of theirs. In narrower gaps those were 1.3%, 7% and 27%, the last mostly in a few cases. Cross-sections typically moved under twofold, but at worst by over 10⁵ (in Ge). By the later, fuller set of those repeats, about one in nine distances between the minima, and one in seven Huang–Rhys factors, moved by 10% or more. Searching 26 crossings in all coordinates changed their barriers by about 20% of their mean, and lowered 5 by over 0.1 eV. In a small cell, VASP's HSE06 repeated 172 sums of the two relaxation energies to 0.3% of their mean in the wider gaps, and to 0.5% in the narrower. In one more it ended in another electronic state, and was 55% higher. A barrier that rests on an extended curve is rough. Searching 61 defects again, with three times the random moves, found a lower state at 7 of their 183 stable charges (4%).", "definitions": "Q is the mass-weighted distance along the straight line from the higher charge's minimum (x = 0) to the lower's (x = 1). A charge's relaxation energy is its energy at the other's structure above its own minimum. Its phonon energy is from the cell's curvature along Q about that minimum, and its Huang–Rhys factor counts the phonons in its relaxation. A barrier on the curves is the least classical energy at which the two states meet, with the carrier at its band's edge. Tunnelling or a crossing off the line can make a real activation energy far lower, and a repulsive centre's field adds to it. Marcus's is (released − λ)²/4λ, for the mean relaxation energy λ, where the two are within twofold. A capture is inverted if it releases more than the final charge's relaxation energy. Light's energies are vertical ones, between the level and that band's edge. They're given where they lie in the gap and both charges keep the carrier on the defect, and don't show that it glows. A width is at half height, for a Gaussian. It takes one vibration along the line for all those in the cell, and so is narrower than they would give wherever soft and stiff ones both take part. A cross-section is for direct capture by many phonons alone, into one final structure, and is the coefficient over √(3kT/m), with the density-of-states mass. It leaves out capture through excited or hydrogen-like states, other vibrations, Auger capture and light, so a real one can be far larger. The carrier is taken to be in its band, though many oxides trap holes by themselves. A host's atom between the sites, with an empty site beside it, has sometimes just swung aside by about 1 Å, with its bonds whole. A small v is a vacancy.", "notes_with_values_in_HSE06_unless_they_name_another_method": ["Some of these results are doubtful; see the notes after them."], "band_gap_eV": {"HSE06": 7.82, "DD-r²SCAN": 10.58, "HISS": 8.97, "r²SCAN": 6.61}, "level_above_valence_band_eV": {"HSE06": 7.45, "DD-r²SCAN": 9.26, "HISS": 8.34, "r²SCAN": 6.48}, "distance_between_the_minima_u½Å": {"HSE06": 4.55, "DD-r²SCAN": 4.69, "HISS": 4.71, "r²SCAN": 4.43}, "longest_move_of_an_atom_Å": {"HSE06": 0.55, "DD-r²SCAN": 0.55, "HISS": 0.55, "r²SCAN": 0.54}, "part_of_each_relaxation_energy_from_ions_beyond_the_cell_eV": 0.33, "states": [{"charge": 1, "net_spin_μB": 0, "structure_in_HSE06": "One Li lies between the sites, with 4 O at 1.94 to 1.96 Å and 2 Si at 2.55 to 2.59 Å.", "relaxation_energy_eV": {"HSE06": 3.09, "DD-r²SCAN": 3.32, "HISS": 3.31, "r²SCAN": 2.97}, "phonon_energy_meV": {"HSE06": 35, "DD-r²SCAN": 35, "HISS": 35, "r²SCAN": 35}, "Huang_Rhys_factor": {"HSE06": 82.0, "DD-r²SCAN": 88.0, "HISS": 88.0, "r²SCAN": 79.0}}, {"charge": 0, "net_spin_μB": 1, "structure_in_HSE06": "One Li lies between the sites, with 4 O at 1.82 to 2.03 Å and 1 Si at 2.58 Å.", "relaxation_is_a_rough_one_from_an_extended_curve_in": "HSE06, DD-r²SCAN, HISS and r²SCAN", "relaxation_energy_eV": {"HSE06": 2.42, "DD-r²SCAN": 3.14, "HISS": 3.04, "r²SCAN": 2.87}, "phonon_energy_meV": {"HSE06": 37, "DD-r²SCAN": 38, "HISS": 38, "r²SCAN": 36}, "Huang_Rhys_factor": {"HSE06": 60.0, "DD-r²SCAN": 77.0, "HISS": 74.0, "r²SCAN": 74.0}}], "electron_capture": {"reaction": "Li_i(+1) + e⁻ → Li_i(0)", "centre": "attractive", "energy_released_eV": {"HSE06": 0.38, "DD-r²SCAN": 1.32, "HISS": 0.64, "r²SCAN": 0.13}, "barrier_rests_on_an_extended_curve_in": "HSE06, DD-r²SCAN, HISS and r²SCAN", "Marcus's_barrier_eV": {"HSE06": 0.51, "DD-r²SCAN": 0.28, "HISS": 0.51, "r²SCAN": 0.67}, "absorbed_light_that_frees_the_carrier_eV": {"HSE06": 3.46, "DD-r²SCAN": 4.64, "HISS": 3.95, "r²SCAN": 3.09}, "doubts_on_the_cross_section": "An attractive centre often captures much faster through its hydrogen-like states.", "direct_multiphonon_cross_section_at_300_K_cm²": {"HSE06": 3.2e-19, "DD-r²SCAN": 7.4e-16, "HISS": 1.3e-19, "r²SCAN": 2.7e-22}, "its_range_among_the_hybrids_in_decades": 3.8, "in_HSE06": {"coupling_eV_per_u½Å": 0.2, "coupling_taken_at": "Li_i(0)", "Sommerfeld_factor_at_300_K": 25.0, "coefficient_at_300_K_cm³_per_s": 5.3e-12, "cross_section_cm²": {"150 K": 4.2e-24, "450 K": 3.2e-17}, "its_activation_energy_near_300_K_eV": 0.34}}, "hole_capture": {"reaction": "Li_i(0) + h⁺ → Li_i(+1)", "centre": "neutral", "energy_released_eV": {"HSE06": 7.45, "DD-r²SCAN": 9.26, "HISS": 8.34, "r²SCAN": 6.48}, "barrier_on_the_curves_eV": {"HSE06": "over 2.5", "DD-r²SCAN": "over 2.5", "HISS": "over 2.5"}, "Marcus's_barrier_eV": {"HSE06": 2.0, "DD-r²SCAN": "over 2.5", "HISS": 2.1, "r²SCAN": 1.09}, "emitted_light_eV": {"HSE06": 4.36, "DD-r²SCAN": 5.94, "HISS": 5.03, "r²SCAN": 3.51}, "its_width_at_0_K_eV": {"HSE06": 0.83, "DD-r²SCAN": 0.85, "HISS": 0.84, "r²SCAN": 0.82}, "direct_multiphonon_cross_section_at_300_K_cm²": {"HSE06": "under 1e-24", "DD-r²SCAN": "under 1e-24", "HISS": "under 1e-24", "r²SCAN": "under 1e-24"}, "in_HSE06": {"coupling_eV_per_u½Å": 0.018, "coupling_taken_at": "Li_i(0)", "Sommerfeld_factor_at_300_K": 1.0}}, "agreement_between_methods": {"the_level_lies": {"in the gap's upper half": "HSE06, DD-r²SCAN, HISS and r²SCAN"}, "the_lower_barrier_on_the_curves_is": {"the electron's": "HSE06, DD-r²SCAN, HISS and r²SCAN"}, "the_electron's_capture_is": {"not inverted": "HSE06, DD-r²SCAN, HISS and r²SCAN"}, "the_hole's_capture_is": {"inverted": "HSE06, DD-r²SCAN, HISS and r²SCAN"}, "range_of_λ_among_the_hybrids_as_percent_of_its_mean": 16}, "atoms_in_HSE06": {"orbital_that_takes_the_carrier": "By Löwdin's projections at x = 0.6 and one k-point, which can make like atoms differ, it has 40% on Si1 (mostly p), 9% on O5 (mostly p), 9% on Li1 (mostly s) and 8% on O4 (mostly s), and 8% on the half of the atoms that is furthest from the defect.", "bonds_and_near_distances_that_change_most_Å_from_+1_to_0": ["O4–Li1 1.963 → 1.821", "O4–Si1 1.642 → 1.766", "Si1–O5 1.589 → 1.706", "Si1–O3 1.641 → 1.745", "O3–Li1 1.960 → 1.865", "O1–Li1 1.942 → 2.033"], "columns": "atom | place at x = 0, in Å from the defect's middle | move to x = 1, in Å | moments at x = 0 and 1, in μB | Bader charges likewise", "nearest_atoms": ["Li1 | 0.00 0.00 0.00 | -0.02 -0.04 -0.20 | 0.00 0.01 | 0.90 0.90", "O1 | 1.49 1.07 0.64 | 0.00 -0.01 -0.05 | 0.00 0.00 | -1.69 -1.69", "O2 | 1.49 -1.06 -0.65 | 0.05 -0.02 -0.06 | 0.00 0.00 | -1.69 -1.69", "O3 | -1.52 0.66 -1.05 | -0.04 0.03 0.09 | 0.00 0.01 | -1.69 -1.68", "O4 | -1.52 -0.67 1.05 | 0.24 -0.17 -0.20 | 0.00 0.12 | -1.69 -1.71", "Si1 | -2.59 0.00 0.00 | -0.07 0.08 0.25 | 0.00 0.48 | 3.34 2.66", "O5 | -3.48 1.11 0.70 | -0.11 0.39 -0.37 | 0.00 0.14 | -1.67 -1.70"]}, "curves_in_HSE06": {"columns": "x | Q in u½Å | the cell's energy in eV above its own minimum, of Li_i(+1) | of Li_i(0). Brackets mark a point that the curve leaves out, as one charge's electrons are changing their state there or before it, and a dash one that wasn't obtained.", "points": ["-0.85 | -3.88 | 2.622 | (2.754)", "-0.64 | -2.93 | 1.422 | (1.587)", "-0.44 | -1.99 | 0.620 | (0.809)", "-0.22 | -1.01 | 0.153 | (0.357)", "0.00 | 0.00 | 0.000 | (0.206)", "0.20 | 0.91 | 0.114 | (0.294)", "0.40 | 1.82 | 0.447 | (0.472)", "0.60 | 2.73 | 0.996 | 0.390", "0.80 | 3.64 | 1.764 | 0.125", "1.00 | 4.55 | 2.753 | 0.000", "1.22 | 5.56 | 4.086 | 0.176", "1.40 | 6.39 | 5.373 | 0.602", "1.62 | 7.36 | 7.008 | 1.389", "1.85 | 8.41 | 8.949 | 2.575"]}, "host_crystal": {"primitive_cell_Å": ["4.9192 0.0000 0.0000", "-2.4596 4.2602 0.0000", "0.0000 0.0000 5.4160"], "supercell_matrix": [[-2, 1, 0], [-2, -3, 0], [2, 1, 2]], "nearest_image_Å": 13, "means_over_directions_in_r²SCAN": {"optical_permittivity": 2.4, "static_permittivity": 4.5, "mean_longitudinal_optical_phonon_meV": 124}, "masses_of_one_band_and_valley_in_HSE06": {"electron": {"density_of_states": 0.49, "harmonic_mean": 0.49}, "hole": {"density_of_states": 4.2, "harmonic_mean": 3.0}}}, "notes_on_the_results": {"notes_with_values_in_HSE06_unless_they_name_another_method": ["Li_i(0) is never the lowest charge (a negative U), by at least 0.68 eV: +1 and -1 are equal at 6.77 eV from the valence band's edge.", "A level that involves a strongly relaxed state can depend on the cell. "]}, "run_times": ["HSE06 relaxation and search for lower electronic states in our DFT code, 3 runs (145 atoms): 16 to 26 s each on one H200.", "HSE06 in our DFT code: both charges' relaxations, the points of both curves, and the searches for lower electronic states (145 atoms): 121 s on one H200.", "HSE06 relaxation of the perfect supercell, and band edges in the primitive cell, in our DFT code (144 atoms): 15 s on one H200.", "HSE06 electron–phonon couplings with the band edges in our DFT code (145 atoms): 72 s on one H200.", "DD-r²SCAN in our DFT code: both charges' relaxations, the points of both curves, and the searches for lower electronic states (145 atoms): 191 s on one H200.", "DD-r²SCAN relaxation of the perfect supercell, and band edges in the primitive cell, in our DFT code (144 atoms): 14 s on one H200.", "HISS in our DFT code: both charges' relaxations, the points of both curves, and the searches for lower electronic states (145 atoms): 187 s on one H200.", "HISS relaxation of the perfect supercell, and band edges in the primitive cell, in our DFT code (144 atoms): 24 s on one H200.", "r²SCAN in our DFT code: both charges' relaxations, the points of both curves, and the searches for lower electronic states (145 atoms): 287 s on 32 vCPUs (AMD EPYC).", "r²SCAN relaxation of the perfect supercell, and band edges in the primitive cell, in our DFT code (144 atoms): 10 s on 32 vCPUs (AMD EPYC)."]}